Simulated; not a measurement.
{"property": "core-level binding energies and their shifts (XPS)", "surface": "bare Ru(0001)", "species": "Hacac (acetylacetone (enol)), adsorbed whole. 4 of its C are each bonded to 1 Ru of the surface; 2 of its O are each bonded to 1 Ru of the surface; 1 of its H is bonded to 1 Ru of the surface.", "structure_from": "r²SCAN+rVV10 in our DFT code relaxed it, after a search with a learned potential. It's the lowest structure found in which the adsorbate stays whole, and its reactions, which may lead lower, weren't searched for. In that functional it lies at -2.15 eV from the clean slab and the free adsorbate.", "series": ["Core levels after adsorption of the β-diketones on bare Ru(0001), changing the end groups", "Core levels after adsorption of Hacac on the close-packed faces of bare metals, changing the metal", "Core levels after adsorption of Hacac on the metals, nitrides and oxides that meet in selective deposition, changing the surface", "Core levels after adsorption of Hacac on Ru(0001), changing how the surface is ended"], "slab": "The slab was cut from the bulk crystal, with 4 atomic layers. The lowest 2 are held at the bulk's places. Here its cell has 64 Ru, 5 C, 2 O and 8 H in all, on 1.01 nm², which makes 0.99 of the added species per nm².", "definition": "A binding energy is the energy that takes one electron out of that atom's core shell, with the other electrons relaxed and the nuclei held, as in the main line of an X-ray photoelectron spectrum (XPS). It counts from the Fermi level. For a shift from a gas, the clean face's work function is added. A shift is this line less the other, so that a positive one is a higher binding energy. Its initial-state part is the change in the depth of the shell's Kohn–Sham level without a hole, and its final-state part is the rest, which is negative where the hole is better screened. Satellites, multiplets and vibrations are left out.", "method": "Plane-wave PAW DFT in VASP 6.6.1, in r²SCAN, RPBE and PBEsol, all on that one structure, with a cutoff of 450 eV, real-space projectors, Gaussian smearing of 0.15 eV, a shifted 3×3 mesh, and the Coulomb kernel cut off across the vacuum. The PAW files are Ru, C, O and H. Each energy is the difference of two self-consistent total energies, with and without the hole (ΔSCF). The hole is spherical and has no spin, and the rest of the core is frozen. The runs have no spin. The electron goes to the Fermi level. Our own classical correction, for a charge and its mirror image with the calculated dipole, takes out the repulsion of the hole's periodic images. Charges are Bader's, from critic2, and count the hole's own. They're only a rough guide to a shift, since a hole makes its atom's basin swell, and the border between two atoms of one element moves easily. So a species' gain of Bader electrons overstates what the hole draws from the slab, most of all where its atom is bonded to the surface. A bond here is a distance within about 0.4 Å of the sum of two covalent radii.", "scale": "The calculation gives only differences, so each functional is made to match one measured line of each element, which no shift depends on: O 1s at 539.9 eV in H2O gas (as given by Ozaki et al., 2016); C 1s at 290.84 eV in CH4 gas (as given by Wang and Chong, 2025); Ru 3d5/2 at 280 eV from the Fermi level in ruthenium (as given by the X-Ray Data Booklet).", "known_errors": "Our lab check was on faces of metals, clean and with atoms or small molecules. r²SCAN missed 19 measured shifts of the substrate's own top atoms by 0.07 eV on average, or 20% of their mean size (RPBE by 0.06 eV and PBEsol by 0.06 eV), and by 0.1 at most, and had the right sign in 15 of the 15 of 0.2 eV or more. It missed 34 binding energies by 0.20 eV on average, or 0.05% (RPBE by 0.26 eV and PBEsol by 0.27 eV), and by 0.7 at most. In a change of those from one species or surface to another it missed by 0.29 eV, or 23% of the changes' mean size. That met our own marks. It had no case like this one, with such a species on this sort of substrate, so these values' errors may be larger. On the molecules by which we chose the PAW files, r²SCAN's shifts differed on average from those of all-electron PySCF, whose whole core relaxes, by 0.03 eV for O (2%; 8 molecules; 0.05 eV in the final-state part alone), 0.05 eV for C (1%; 10 molecules; 0.03 eV in the final-state part alone) and 0.34 eV for Ru (5%; 3 molecules; 0.07 eV in the final-state part alone). In tests on Al, Cu or Ru, a line moved by 0.02 eV on average and 0.07 at most with the holes twice as far apart, at the same coverage (6 holes, in PBEsol); by 0.01 eV on average and 0.02 at most with a finer k-mesh (6 holes, in PBEsol); by 0.04 eV on average and 0.14 at most with a cutoff of 600 eV and exact projectors (6 holes, in r²SCAN). At the top of a tall species the holes' distance moved one by 0.11 eV. No thicker slab of a metal was tested. No shift of a surface species from a free molecule was checked against measurements, and such a one also has the error of the face's vacuum level. The lines are for this coverage, and include the field of the species in the other cells. In three PBEsol tests outside metals, a quarter of the coverage moved a line by 0.14 to 0.37 eV, or 14 to 27% of the species' change to the vacuum level. A line also depends on its structure: bonds 0.02 Å shorter moved one molecule's Hf 4f by 0.22 eV.", "substrate": {"about": "Its own lines are of a hole in a supercell of 96 atoms of the bulk crystal, at the slab's calculated lattice. The scales' crystals have lattices of their own, so even a pure metal's line can differ a little from the one that sets its scale.", "binding_energy_eV": {"Ru 3d5/2": {"r²SCAN": 279.99, "RPBE": 280.0, "PBEsol": 279.99}}, "clean_face's_work_function_eV": {"r²SCAN": 5.05, "RPBE": 4.87, "PBEsol": 5.17}, "work_function_with_the_species_in_r²SCAN_eV": 3.9}, "lines": [{"line": "O 1s", "atom": "O1", "which_is": "O in Hacac, bonded to C, and to Ru of the surface", "atoms_like_it_with_itself": 1, "bond_lengths_ang": {"C": [1.33], "surface Ru": [2.11]}, "hydrogen_bonds": ["accepted from O, 1.58 Å from the H"], "height_over_the_clean_face's_outermost_heavy_atom_ang": 2.1, "binding_energy_eV": {"r²SCAN": 531.13, "RPBE": 531.12, "PBEsol": 531.28}, "shifts": [{"from": "free Hacac's O bonded to C", "eV": {"RPBE": -1.15, "PBEsol": -0.87}, "initial-state_part_in_r²SCAN_eV": 1.83, "final-state_part_in_r²SCAN_eV": -2.87}], "in_r²SCAN": {"bader_charge_without_and_with_the_hole_e": [-1.15, -0.73], "species'_gain_of_bader_electrons_with_the_hole": 0.72, "correction_for_the_hole's_images_already_included_eV": -0.01}}, {"line": "C 1s", "atom": "C2", "which_is": "C in Hacac, bonded to O and 2 C, and to Ru of the surface", "atoms_like_it_with_itself": 2, "bond_lengths_ang": {"O": [1.41], "C": [1.43, 1.5], "surface Ru": [2.26]}, "height_over_the_clean_face's_outermost_heavy_atom_ang": 2.1, "binding_energy_eV": {"r²SCAN": 285.99, "RPBE": 285.95, "PBEsol": 286.11}, "shifts": [{"from": "free Hacac's C bonded to O and 2 C (the mean of 2 such atoms, at 292.87 eV in r²SCAN)", "eV": {"r²SCAN": -1.83, "RPBE": -1.82, "PBEsol": -1.57}, "initial-state_part_in_r²SCAN_eV": 1.42, "final-state_part_in_r²SCAN_eV": -3.25}], "in_r²SCAN": {"bader_charge_without_and_with_the_hole_e": [0.36, -0.65], "species'_gain_of_bader_electrons_with_the_hole": 0.87, "range_of_the_like_atoms'_initial-state_shifts_from_this_one_eV": [0.0, 0.23], "correction_for_the_hole's_images_already_included_eV": 0.0}}, {"line": "O 1s", "atom": "O3", "which_is": "O in Hacac, bonded to H and C, and to Ru of the surface", "atoms_like_it_with_itself": 1, "bond_lengths_ang": {"H": [1.01], "C": [1.41], "surface Ru": [2.21]}, "hydrogen_bonds": ["donated to O, 1.58 Å from the H"], "height_over_the_clean_face's_outermost_heavy_atom_ang": 2.2, "binding_energy_eV": {"r²SCAN": 532.65, "RPBE": 532.62, "PBEsol": 532.7}, "shifts": [{"from": "free Hacac's O bonded to H and C", "eV": {"r²SCAN": -0.99, "RPBE": -1.09, "PBEsol": -0.85}, "initial-state_part_in_r²SCAN_eV": 1.81, "final-state_part_in_r²SCAN_eV": -2.8}], "in_r²SCAN": {"bader_charge_without_and_with_the_hole_e": [-1.18, -0.78], "species'_gain_of_bader_electrons_with_the_hole": 0.67, "correction_for_the_hole's_images_already_included_eV": -0.01}}, {"line": "C 1s", "atom": "C4", "which_is": "C in Hacac, bonded to H and 2 C, and to Ru of the surface", "atoms_like_it_with_itself": 1, "bond_lengths_ang": {"H": [1.08], "C": [1.43, 1.44], "surface Ru": [2.18]}, "height_over_the_clean_face's_outermost_heavy_atom_ang": 2.3, "binding_energy_eV": {"r²SCAN": 284.42, "RPBE": 284.42, "PBEsol": 284.51}, "shifts": [{"from": "free Hacac's C bonded to H and 2 C", "eV": {"r²SCAN": -0.67, "RPBE": -0.77, "PBEsol": -0.56}, "initial-state_part_in_r²SCAN_eV": 2.14, "final-state_part_in_r²SCAN_eV": -2.81}], "in_r²SCAN": {"bader_charge_without_and_with_the_hole_e": [-0.11, -1.23], "species'_gain_of_bader_electrons_with_the_hole": 0.81, "correction_for_the_hole's_images_already_included_eV": -0.01}}, {"line": "C 1s", "atom": "C5", "which_is": "C in Hacac, bonded to 3 H and C, and to Ru of the surface", "atoms_like_it_with_itself": 1, "bond_lengths_ang": {"H": [1.09, 1.09, 1.19], "C": [1.48], "surface Ru": [2.46]}, "height_over_the_clean_face's_outermost_heavy_atom_ang": 2.5, "binding_energy_eV": {"r²SCAN": 285.01, "RPBE": 284.98, "PBEsol": 284.97}, "shifts": [{"from": "free Hacac's C bonded to 3 H and C (the one at 290.88 eV in r²SCAN, 1.50 Å from its heavy neighbour)", "eV": {"r²SCAN": -0.82, "RPBE": -0.95, "PBEsol": -0.74}, "initial-state_part_in_r²SCAN_eV": 2.14, "final-state_part_in_r²SCAN_eV": -2.96}], "in_r²SCAN": {"bader_charge_without_and_with_the_hole_e": [-0.08, -1.13], "species'_gain_of_bader_electrons_with_the_hole": 0.66, "correction_for_the_hole's_images_already_included_eV": -0.02}}, {"line": "C 1s", "atom": "C6", "which_is": "C in Hacac, bonded to 3 H and C", "atoms_like_it_with_itself": 1, "bond_lengths_ang": {"H": [1.09, 1.1, 1.11], "C": [1.5]}, "height_over_the_clean_face's_outermost_heavy_atom_ang": 2.7, "binding_energy_eV": {"r²SCAN": 284.81, "RPBE": 284.78, "PBEsol": 284.73}, "shifts": [{"from": "free Hacac's C bonded to 3 H and C (the one at 291.21 eV in r²SCAN, 1.49 Å from its heavy neighbour)", "eV": {"r²SCAN": -1.35, "RPBE": -1.47, "PBEsol": -1.29}, "initial-state_part_in_r²SCAN_eV": 1.36, "final-state_part_in_r²SCAN_eV": -2.71}], "in_r²SCAN": {"bader_charge_without_and_with_the_hole_e": [0.0, -1.13], "species'_gain_of_bader_electrons_with_the_hole": 0.59, "correction_for_the_hole's_images_already_included_eV": -0.03}}, {"line": "Ru 3d5/2", "atom": "Ru7", "which_is": "surface Ru bonded to H and 9 Ru, and to 2 C of the species", "atoms_like_it_with_itself": 1, "bond_lengths_ang": {"H": [1.84], "Ru": "2.63 to 2.79", "species C": [2.46, 2.51]}, "height_over_the_clean_face's_outermost_heavy_atom_ang": 0.1, "binding_energy_eV": {"r²SCAN": 279.69, "RPBE": 279.71, "PBEsol": 279.74}, "shifts": [{"from": "the substrate's own line", "eV": {"r²SCAN": -0.3, "RPBE": -0.28, "PBEsol": -0.25}, "initial-state_part_in_r²SCAN_eV": -0.28, "final-state_part_in_r²SCAN_eV": -0.02}], "in_r²SCAN": {"bader_charge_without_and_with_the_hole_e": [0.01, -0.25], "correction_for_the_hole's_images_already_included_eV": 0.0}}, {"line": "Ru 3d5/2", "atom": "Ru8", "which_is": "surface Ru bonded to 9 Ru, and to 2 C of the species", "atoms_like_it_with_itself": 1, "bond_lengths_ang": {"Ru": "2.64 to 2.80", "species C": [2.18, 2.26]}, "height_over_the_clean_face's_outermost_heavy_atom_ang": 0.1, "binding_energy_eV": {"r²SCAN": 279.7, "RPBE": 279.73, "PBEsol": 279.74}, "shifts": [{"from": "the substrate's own line", "eV": {"r²SCAN": -0.29, "RPBE": -0.27, "PBEsol": -0.26}, "initial-state_part_in_r²SCAN_eV": -0.33, "final-state_part_in_r²SCAN_eV": 0.04}], "in_r²SCAN": {"bader_charge_without_and_with_the_hole_e": [0.07, -0.21], "correction_for_the_hole's_images_already_included_eV": 0.0}}, {"line": "Ru 3d5/2", "atom": "Ru9", "which_is": "surface Ru bonded to 9 Ru, and to O of the species", "atoms_like_it_with_itself": 2, "bond_lengths_ang": {"Ru": "2.57 to 2.74", "species O": [2.21]}, "height_over_the_clean_face's_outermost_heavy_atom_ang": 0.0, "binding_energy_eV": {"r²SCAN": 279.81, "RPBE": 279.81, "PBEsol": 279.84}, "shifts": [{"from": "the substrate's own line", "eV": {"r²SCAN": -0.19, "RPBE": -0.18, "PBEsol": -0.15}, "initial-state_part_in_r²SCAN_eV": -0.14, "final-state_part_in_r²SCAN_eV": -0.05}], "in_r²SCAN": {"bader_charge_without_and_with_the_hole_e": [0.14, -0.15], "range_of_the_like_atoms'_initial-state_shifts_from_this_one_eV": [0.0, 0.06], "correction_for_the_hole's_images_already_included_eV": 0.0}}], "agreement_of_the_functionals": {"shifts_whose_sign_they_agree_on": 9, "shifts_whose_sign_they_disagree_on": 0, "their_mean_span": "0.17 eV, or 20% of the shifts' mean size"}, "clean_face's_top_atoms'_binding_energies_in_r²SCAN_eV": ["Ru bonded to 9 Ru, 0.0 Å deep: 279.65", "Ru bonded to 12 Ru, 2.0 Å deep: 280.16"], "structure": {"about": "In Å, with z along the outward normal. The atoms with lines are numbered, and the rest of the species and the slab's nearest atoms follow.", "cell_ang": [[10.788, 0.0, 0.0], [-5.394, 9.343, 0.0], [0.0, 0.0, 20.0]], "atoms": ["O1 0.00 0.00 0.00", "C2 -0.15 -2.84 0.01", "O3 1.13 -2.25 0.08", "C4 -1.29 -2.00 0.17", "C5 -2.36 0.26 0.44", "C6 -0.13 -4.21 0.61", "Ru7 -2.50 0.06 -2.01", "Ru8 -1.13 -2.36 -1.97", "Ru9 1.59 -2.30 -2.09", "C -1.20 -0.57 0.04", "H -3.10 0.69 -0.39", "H -2.02 1.18 0.91", "H -3.06 -0.29 1.07", "H -2.19 -2.43 0.59", "H 0.35 -4.16 1.59", "H -1.13 -4.63 0.69", "H 0.50 -4.94 0.04", "H 0.94 -1.26 0.17", "Ru 0.23 0.08 -2.09", "Ru 0.22 -4.67 -2.11", "Ru -3.83 2.39 -2.12", "Ru 2.92 -1.52 -4.15", "Ru 1.58 -3.85 -4.16", "Ru 0.22 -1.52 -4.15", "Ru -3.82 0.81 -4.15", "Ru -1.13 -3.85 -4.15", "Ru -1.13 0.81 -4.15", "Ru -2.47 -1.52 -4.15", "Ru 4.29 -2.30 -2.11", "Ru -2.52 -4.66 -2.11", "Ru 2.94 -4.65 -2.12", "Ru 2.95 0.06 -2.12", "Ru -5.21 0.04 -2.11", "Ru -3.86 -2.33 -2.11", "Ru -1.12 2.43 -2.12", "Ru 4.26 2.35 -2.11", "Ru -3.81 -6.94 -2.11"]}, "run_times": ["the ground state of a slab in VASP, in PBEsol and then RPBE and then r²SCAN (79 atoms): 1,605 s on 16 vCPUs (AMD EPYC).", "a core hole of a slab in VASP, in PBEsol and then RPBE and then r²SCAN, 9 runs (79 atoms): 950 to 1,843 s each on 16 vCPUs (AMD EPYC)."]}